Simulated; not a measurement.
{"formula": "Ca2SiO4", "space_group": "I4/mmm", "property": "dielectric response", "method": {"name": "r²SCAN perturbation theory, at 0 K", "program": "dft", "known_error": "In our tests against measurements, in r²SCAN, electronic permittivities of main-group and closed-shell compounds were typically 4% too high (65 crystals), and static ones under 20 were 4% off (85, mostly measured at room temperature)."}, "notes": ["The indices and the reflectance, at normal incidence, hold well below the gap and above the vibrations, and the polarisability is by Clausius and Mossotti's relation. A single permittivity is a mean over directions, and the single index and the reflectance follow from the mean electronic permittivity. The principal indices are listed lowest first, and the birefringence is their spread.", "Tensors have x along a and y in the plane of a and b, and a Born tensor is that of the atom at its site's listed position, with a row for each direction of the field. An element's sites are numbered in the structure's order.", "The listed frequencies are harmonic, at Γ and transverse, with each degenerate set given once. Stability away from Γ wasn't calculated.", "The remaining notes are on the crystal's structure and ground state.", "The gap in r²SCAN is typically 20 to 30% too narrow, by our tests."], "values": {"static_permittivity": 14.8, "electronic_permittivity": 3.5, "ionic_permittivity": 11.3, "refractive_index": 1.87, "principal_refractive_indices": [1.868, 1.868, 1.874], "birefringence": 0.006, "reflectance_below_the_gap": 0.092, "electronic_polarisability_Å3_per_formula_unit": 8.02, "static_permittivity_tensor": [[16.3, 0, 0], [0, 16.3, 0], [0, 0, 11.7]], "electronic_permittivity_tensor": [[3.49, 0, 0], [0, 3.49, 0], [0, 0, 3.51]], "born_charges_e": [{"site": "Ca", "mean": 2.42, "tensor": [[2.37, 0, 0], [0, 2.37, 0], [0, 0, 2.53]]}, {"site": "Si", "mean": 3.96, "tensor": [[4.09, 0, 0], [0, 4.09, 0], [0, 0, 3.71]]}, {"site": "O1", "mean": -2.24, "tensor": [[-1.85, 0, 0], [0, -3.08, 0], [0, 0, -1.78]]}, {"site": "O2", "mean": -2.17, "tensor": [[-1.95, 0, 0], [0, -1.95, 0], [0, 0, -2.61]]}], "infrared_active_frequencies_cm-1": [238, 302, 358, 442, 533, 630, 742], "permittivity_that_each_adds": [5.71, 1.66, 0.03, 2.62, 1.06, 0.01, 0.21], "other_optical_frequencies_cm-1": [202, 334, 377, 402, 621], "highest_polar_longitudinal_frequency_cm-1": 835}, "measured": ["Measured on Ca2SiO4 (β (larnite), P21/c): refractive index 1.715 (at 589 nm).", "Measured on Ca2SiO4 (β, P21/c): size of the birefringence 0.016."], "structure": {"cell": {"a": 3.567, "c": 11.637}, "sites": [["Ca", "4e", 0, 0, 0.3538], ["Si", "2a", 0, 0, 0], ["O", "4c", 0, 0.5, 0], ["O", "4e", 0, 0, 0.1553]], "relaxed_in": "r²SCAN", "starting_structure": "a calculated one from the Materials Project"}, "ground_state": {"method": "r²SCAN", "program": "dft", "energy_above_hull_meV_per_atom": 153, "magnetic_order": "none"}, "notes_on_the_results": {"notes": ["Of the 11.3 that the ions add to the mean permittivity, 5.71 comes from the vibration at 238 cm⁻¹ (kinetic energy 52% Ca and 40% O), 2.62 from that at 442 cm⁻¹ (69% Si and 30% O) and 1.66 from that at 302 cm⁻¹ (53% Ca and 38% O). The polar vibrations' mean frequency, weighted by what each adds and taken over inverse squares, is 287 cm⁻¹.", "The lowest optical vibration's kinetic energy is 100% Ca, and the highest one's 97% O.", "The structure's symmetry forbids piezoelectricity.", "The remaining notes are on the crystal's structure and ground state.", "The crystal lies 153 meV per atom above another structure of this formula, a measured one (COD 9014595) in space group Pnma."]}, "run_times": {"this_property": ["r²SCAN DFPT Γ-point phonons, permittivity and Born charges with their ground state (7 atoms, 147 k-points, further k-points of its own for the field's response): 17 s on 4 vCPUs (AMD EPYC)."]}}